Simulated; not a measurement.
{"formula": "AgPS3", "space_group": "C2/m", "property": "elastic stiffness", "method": {"name": "r²SCAN, from the stresses under strains of about 1% with the atoms relaxed, at 0 K", "program": "dft", "known_error": "In our tests of r²SCAN on semiconductors and insulators without moments, the bulk modulus was typically 6% from the measured one (167 crystals), and the shear modulus 4%, mostly too high (57)."}, "notes": ["The constants are the independent ones, in Voigt's notation, with x along a and y in the plane of a and b.", "The first three moduli are a polycrystal's, as Hill's means of Reuss's and Voigt's bounds, and they give the sound speeds and the Debye temperature. The hydrostatic bulk modulus is a single crystal's, in the limit of zero pressure. The minimum conductivity is Cahill's estimate of what vibrations alone would carry in the same solid fully disordered, at high temperature, and isn't the crystal's.", "An elastically stable crystal can still have unstable vibrations.", "The remaining notes are on the crystal's structure and ground state.", "r²SCAN puts Cu's and Ag's filled d levels too high, so such a compound's gap is typically 0.6 to 1.1 eV too narrow, and can close."], "caution": "Some of these results are doubtful; see the notes after them.", "values": {"bulk_modulus_GPa": 16.6, "shear_modulus_GPa": 8.0, "young_modulus_GPa": 20.8, "poisson_ratio": 0.29, "elastically_stable": true, "elastic_constants_GPa": {"C11": 30.2, "C12": 6.7, "C13": 10.0, "C22": 27.1, "C23": 21.2, "C33": 41.7, "C44": 12.0, "C55": 9.2, "C66": 5.8, "C15": 10.7, "C25": 0.3, "C35": 1.7, "C46": 2.4}, "density_g_per_cm3": 3.51, "hydrostatic_bulk_modulus_GPa": 13.7, "bulk_modulus_bounds_GPa": [13.7, 19.4], "shear_modulus_bounds_GPa": [6.6, 9.5], "universal_anisotropy_index": 2.6, "bulk_over_shear_modulus": 2.06, "young_moduli_along_x_y_z_GPa": [15.9, 16.0, 24.3], "linear_compressibilities_along_x_y_z_per_TPa": [46.5, 23.6, 3.09], "longitudinal_sound_speed_km_per_s": 2.79, "transverse_sound_speed_km_per_s": 1.51, "mean_sound_speed_km_per_s": 1.69, "debye_temperature_K": 179, "minimum_lattice_thermal_conductivity_W_per_m_K": 0.41}, "structure": {"cell": {"a": 11.604, "b": 7.022, "c": 7.064, "beta": 129.31}, "sites": [["Ag", "4g", 0, 0.23, 0], ["P", "4i", 0.1523, 0, 0.5886], ["S", "4h", 0, 0.2215, 0.5], ["S", "4i", 0.2, 0, 0.3601], ["S", "4i", 0.3227, 0, 0.9469]], "relaxed_in": "r²SCAN", "starting_structure": "a measured one from the Crystallography Open Database"}, "ground_state": {"method": "r²SCAN", "program": "dft", "energy_above_hull_meV_per_atom": 6, "magnetic_order": "none"}, "notes_on_the_results": {"notes": ["The crystal is so anisotropic that its polycrystal's moduli are only a rough guide.", "The remaining notes are on the crystal's structure and ground state.", "Its volume ends 5% larger than in the measured structure from which it began, which is beyond the usual error."]}, "run_times": {"this_property": ["r²SCAN relaxation in a fixed cell for the elastic constants, 9 runs (10 atoms, 84 k-points): from 6 s (4 steps) to 16 s (6 steps) on 16 vCPUs (AMD EPYC), summing to 86 s."]}}